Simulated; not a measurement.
{"material": "amorphous Nb₃₅La₃₄Zr₃₁ oxide", "nominal_atomic_percent": {"La": 11.31, "Nb": 11.65, "O": 66.72, "Zr": 10.32}, "how_its_cells_were_made": "The learned potential PET-MAD-S 1.6 cooled 6 melts of about 99 atoms (starting temperature 3800 to 4400 K) at 83 to 98 K/ps, with its pressure corrected to DFT's, to 45% of their starting temperature, and then to 300 K in a few ps. VASP, in r²SCAN+rVV10 without spin, then relaxed each glass's atoms and volume at 0 K. Springs kept the hot anions from pairing. So fast a quench leaves more disorder than a real glass has, and the composition may really crystallise or unmix.", "cell": "Number 1 of 6. One cell's values scatter about the glass's.", "atoms_in_the_cell": {"La": 11, "Nb": 11, "O": 64, "Zr": 10}, "structure": {"method": "A learned potential's quench, last relaxed in r²SCAN+rVV10 by our DFT code.", "cubic_cell_side_angstrom": 11.109, "positions_angstrom": {"La": [[5.39, 5.49, 5.44], [9.83, 3.67, 9.49], [7.5, 8.23, 2.91], [0.4, 2.21, 2.16], [10.35, 10.97, 10.17], [7.29, 8.71, 6.71], [7.46, 1.56, 1.52], [3.69, 8.9, 4.37], [3.9, 3.82, 1.5], [1.37, 6.17, 10.79], [4.2, 0.28, 7.51]], "Nb": [[6.76, 10.39, 9.96], [2.16, 2.22, 9.78], [1.68, 5.16, 6.83], [1.98, 6.04, 3.19], [3.48, 8.94, 10.13], [9.82, 5.26, 2.12], [8.68, 7.63, 10.63], [2.96, 2.5, 4.49], [6.92, 4.95, 0.52], [1.08, 10.11, 7.15], [6.13, 0.31, 4.52]], "O": [[2.28, 3.91, 10.58], [10.5, 4.16, 0.72], [7.55, 10.68, 3.26], [9.47, 7.04, 6.48], [3.83, 2.29, 8.83], [5.19, 1.79, 1.58], [10.86, 11.03, 6.11], [9.38, 6.76, 3.42], [4.24, 3.76, 4.05], [0.98, 1.81, 4.59], [7.49, 3.27, 10.86], [7.8, 0.09, 5.71], [9.44, 1.47, 3.05], [2.89, 6.07, 1.56], [0.07, 9.37, 8.66], [8.79, 8.97, 4.89], [10.04, 8.58, 0.38], [3.72, 7.1, 9.8], [6.13, 1.56, 7.44], [5.93, 7.01, 7.32], [0.56, 8.42, 6.41], [5.06, 10.54, 3.17], [7.53, 4.74, 5.13], [8.07, 4.03, 2.17], [1.54, 0.97, 7.88], [5.47, 10.15, 5.83], [10.02, 6.29, 9.8], [7.83, 10.7, 8.45], [8.36, 6.32, 1.06], [1.04, 6.29, 8.28], [0.29, 11.04, 1.19], [6.05, 7.74, 4.46], [5.26, 4.4, 10.51], [0.31, 6.34, 1.81], [0.93, 5.85, 5.28], [0.3, 2.02, 10.37], [5.53, 4.38, 7.83], [3.47, 6.52, 4.19], [5.75, 5.3, 1.85], [1.25, 7.88, 3.6], [0.41, 3.77, 7.75], [2.64, 10.06, 6.13], [7.91, 3.12, 8.35], [10.26, 4.14, 3.53], [2.76, 1.78, 2.65], [1.85, 4.14, 3.12], [7.21, 8.79, 0.06], [5.34, 9.47, 8.99], [2.54, 9.98, 2.52], [4.44, 9.9, 0.33], [3.39, 5.71, 7.09], [8.67, 8.29, 8.86], [7.01, 6.23, 10.08], [4.2, 1.22, 5.1], [1.9, 8.57, 0.07], [2.24, 3.32, 6.14], [10.57, 9.63, 3.43], [6.8, 2.04, 4.1], [2.64, 9.87, 8.76], [9.41, 2.26, 5.75], [8.27, 0.07, 11.09], [2.79, 1.15, 11.11], [9.98, 1.47, 8.24], [5.93, 0.91, 10.14]], "Zr": [[10.49, 7.79, 4.76], [9.42, 11.01, 4.36], [3.86, 0.27, 1.65], [8.42, 3.37, 4.25], [5.98, 2.88, 9.09], [5.27, 6.03, 8.87], [0.78, 9.27, 1.87], [0.31, 2.08, 6.54], [8.19, 1.4, 7.31], [10.49, 7.49, 8.05]]}}, "density": {"method": "The volume that VASP's r²SCAN+rVV10 gave after the learned potential's quench.", "known_error": "It was 4% from the measured density (root mean square) in 45 oxide glasses and dense films.", "g_per_cm3": 5.43}, "thermal_conductivity": {"method": "Calculated by the harmonic theory of Allen and Feldman, in r²SCAN+rVV10 without spin, by our plane-wave PAW DFT code. That relaxed the cell's atoms again at its volume, to 0.003 eV/Å, and found its force constants by perturbation theory, at 500 eV and Γ. They were interpolated to 4×4×4 wavevectors, with the long-ranged forces of the Born charges. A mode's diffusivity sums its couplings to the others by the heat flux, and we gave that sum's delta function a Gaussian's standard deviation of 1.1 meV, which is four spacings of the lower half of the modes. The modes have Bose–Einstein statistics, and the structure is frozen at every temperature. Anharmonicity, the long free paths of sound waves, any electrons' heat and a film's interfaces are left out.", "known_error": "It usually reads low, and it failed its check on films. For about 55 bulk oxide glasses at room temperature, it gave a median 0.8 of the measured value, and 0.65 to 1.1 for eight in ten. About a quarter of those were measured as diffusivities, which we multiplied by our own heat capacities. For 19 oxide and nitride films the median was 0.8 too, but that range was 0.5 to 1.6, and it predicted the changes between one laboratory's films no better than assuming none. In–Zn and In–Ga–Zn oxides read 0.45 to 0.75, and no oxide of Hf or Zr could be checked. Other temperatures are nearly unchecked, and the cold values can be much lower still, as Si₃N₄'s was at 100 K.", "at_300_k_w_per_m_k": 0.807, "along_x_y_and_z_at_300_k_w_per_m_k": [0.86, 0.781, 0.781], "by_temperature_w_per_m_k": {"100 K": 0.417, "150 K": 0.568, "200 K": 0.677, "250 K": 0.753, "300 K": 0.807, "400 K": 0.875, "500 K": 0.912, "600 K": 0.934}}, "dielectric_response": {"method": "Perturbation theory in r²SCAN+rVV10 by our DFT code, on a shifted 2×2×2 mesh, with the ions' part from the harmonic modes at Γ. One soft mode can dominate that part in a cell.", "known_error": "These weren't themselves checked against measurements. In 356 oxide cells both constants were a median 2% above those of a method in VASP, whose static constant erred by about 25% against measured oxides. That one was 1.6 to 1.8 times too high for five of nine films with much La or Zr, and only 0.4 to 0.6 of the four highest measured constants, those of Nb₂O₅, SrTa₂O₆, LaLuO₃ and a bismuth borate.", "electronic_dielectric_constant": 4.47, "static_dielectric_constant": 28.7, "mean_born_charges_e": {"La": 4.33, "Nb": 5.71, "O": -2.54, "Zr": 5.2}}, "run_times": ["r²SCAN+rVV10 relaxation, perturbation theory with a field and Allen–Feldman sums in our DFT code (96 atoms): 680 s on 16 vCPUs (AMD EPYC)."]}